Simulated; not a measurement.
{"series": "A radical breaks one of a surface atom's bonds (the etchant: Cl; the surface: Si₀.₅Ge₀.₅(100)-(2×1), with one Cl on each dimer atom; the site: 5; the atom's end groups at first: Cl; the atom that the radical attacks: the reacting one; the kind of bond: one to the solid; the earlier steps' gas: Cl₂)", "what_changes": "the number of earlier steps on that atom, and where an atom has unlike bonds the one that breaks", "about": "These values are gathered from the members' own records, and the series may have further members that aren't given here. A pair of members is compared in the methods that have both. The methods disagree on it if two put it in opposite orders, each by more than any stated margin, and it's otherwise too close to tell if one is within that margin. Signs are counted likewise. A percentage is null where the mean size is within the margin. Agreement between methods doesn't show that they're right.", "quantities": [{"quantity": "the barrier from the lowest earlier minimum on the surface to the saddle, in eV", "methods_and_checks": [{"for": ["0, (*Ge)(*Si)(*SiCl)GeCl, bond to *Ge (a back bond)"], "about": "Plane-wave PAW DFT on slabs in the DFT code, with no zero-point terms. A learned potential proposed the structures, r²SCAN+rVV10 converged them, and any other method is a single point on those. For five abstractions of H from silanes and germane by H or Br atoms in the gas, whose measured activation energies are 0.03 to 0.22 eV, r²SCAN+rVV10 and HSE06-D3(BJ) gave no barrier, and CCSD(T) on r²SCAN+rVV10's paths was 67% too low, so all missed our mark. The highest step of one atom's removal didn't predict the measured activation energies of eight whole etches of Si and SiO₂, and missed our mark. Three of those, all by halogens or their atoms, had a stage for which no path to a stable product was found, and the other five were off by 0.8 eV on average (about 80%). RPBE has no dispersion term, so can put a state that dispersion binds, as it does a large adsorbed molecule, far too high. The methods' agreement is therefore also counted without it."}, {"for": ["0, (*Ge)(*Si)(*SiCl)GeCl, bond to *Si (a back bond)", "1, (*Ge)(*Si)GeCl₂, bond to *Ge (a back bond)", "1, (*Ge)(*Si)GeCl₂, bond to *Si (a back bond)", "2, (*Si)GeCl₃, bond to *Si (a back bond)"], "about": "Plane-wave PAW DFT on slabs in the DFT code, with no zero-point terms. A learned potential proposed the structures, r²SCAN+rVV10 converged them, and any other method is a single point on those. For five abstractions of H from silanes and germane by H or Br atoms in the gas, whose measured activation energies are 0.03 to 0.22 eV, r²SCAN+rVV10 and HSE06-D3(BJ) gave no barrier, and CCSD(T) on r²SCAN+rVV10's paths was 67% too low, so all missed our mark. The highest step of one atom's removal didn't predict the measured activation energies of eight whole etches of Si and SiO₂, and missed our mark. Three of those, all by halogens or their atoms, had a stage for which no path to a stable product was found, and the other five were off by 0.8 eV on average (about 80%). RPBE has no dispersion term, so can put a state that dispersion binds, as it does a large adsorbed molecule, far too high. The methods' agreement is therefore also counted without it. A value “on a cluster” is a hybrid's on the slab, corrected to the named method on a cluster that is cut from it, and so isn't independent of that hybrid's."}], "members": [{"member": "0, (*Ge)(*Si)(*SiCl)GeCl, bond to *Ge (a back bond)", "note": "The etchant first binds elsewhere (Ge41–Cl81), so the path includes its moves there and back. One of its states has partly filled levels, and so no true spin state."}, {"member": "0, (*Ge)(*Si)(*SiCl)GeCl, bond to *Si (a back bond)", "note": "Other bonds changed too, so its value isn't this step's."}, {"member": "1, (*Ge)(*Si)GeCl₂, bond to *Ge (a back bond)", "note": "Its own record lists a doubt. Its saddle is very loose, or another motion's. Its layer is crowded, and the value includes that strain or its relief.", "r²SCAN+rVV10": 0.11, "CCSD(T) on a cluster": 0.06, "HSE06-D3(BJ)": 0.17, "rev-vdW-DF2": 0.07, "RPBE": 0.32, "ωB97M-V on a cluster": 0.1}, {"member": "1, (*Ge)(*Si)GeCl₂, bond to *Si (a back bond)", "note": "Its own record lists a doubt. Its saddle is very loose, or another motion's. Its layer is crowded, and the value includes that strain or its relief. Its path was found by leading the etchant in along one line, and a free one may react elsewhere first.", "r²SCAN+rVV10": 0.31, "CCSD(T) on a cluster": 0.12, "HSE06-D3(BJ)": 0.32, "rev-vdW-DF2": 0.35, "RPBE": 0.58, "ωB97M-V on a cluster": 0.23}, {"member": "2, (*Si)GeCl₃, bond to *Si (a back bond)", "note": "Its own record lists a doubt. Earlier steps left its group in a pit, and the value includes the relief of any strain there. Its layer is crowded, and the value includes that strain or its relief.", "r²SCAN+rVV10": 0.48, "HSE06-D3(BJ)": 0.6, "rev-vdW-DF2": 0.35, "RPBE": 0.5, "ωB97M-V on a cluster": 0.57}], "agreement": {"margin": 0.03, "all methods but CCSD(T) on a cluster and RPBE and ωB97M-V on a cluster": {"on_each_member's_sign": {"agree": 3, "disagree": 0}, "on_each_pair's_order": {"agree": 2, "disagree": 0, "too_close_to_tell": 1}}, "all methods": {"on_each_member's_sign": {"agree": 3, "disagree": 0}, "on_each_pair's_order": {"agree": 2, "disagree": 1}}, "HSE06-D3(BJ) against r²SCAN+rVV10": {"on_each_member's_sign": {"agree": 3, "disagree": 0}, "on_each_pair's_order": {"agree": 3, "disagree": 0}, "mean_difference": 0.0633, "mean_absolute_difference_as_percent_of_the_mean_size": 21.1, "mean_absolute_difference_in_changes_between_members_as_percent_of_their_mean_size": 29.7}, "rev-vdW-DF2 against r²SCAN+rVV10": {"on_each_member's_sign": {"agree": 3, "disagree": 0}, "on_each_pair's_order": {"agree": 2, "disagree": 0, "too_close_to_tell": 1}, "mean_difference": -0.0433, "mean_absolute_difference_as_percent_of_the_mean_size": 23.3, "mean_absolute_difference_in_changes_between_members_as_percent_of_their_mean_size": 45.9}, "RPBE against r²SCAN+rVV10": {"on_each_member's_sign": {"agree": 3, "disagree": 0}, "on_each_pair's_order": {"agree": 2, "disagree": 1}, "mean_difference": 0.167, "mean_absolute_difference_as_percent_of_the_mean_size": 55.6, "mean_absolute_difference_in_changes_between_members_as_percent_of_their_mean_size": 67.6}, "ωB97M-V on a cluster against r²SCAN+rVV10": {"on_each_member's_sign": {"agree": 3, "disagree": 0}, "on_each_pair's_order": {"agree": 3, "disagree": 0}, "mean_difference": 0.0, "mean_absolute_difference_as_percent_of_the_mean_size": 20.0, "mean_absolute_difference_in_changes_between_members_as_percent_of_their_mean_size": 45.9}, "CCSD(T) on a cluster against r²SCAN+rVV10": {"on_each_member's_sign": {"agree": 2, "disagree": 0}, "on_each_pair's_order": {"agree": 1, "disagree": 0}, "mean_difference": -0.12, "mean_absolute_difference_as_percent_of_the_mean_size": 57.1, "mean_absolute_difference_in_changes_between_members_as_percent_of_their_mean_size": 70.0}}}, {"quantity": "the largest rise on the whole way from the reactants to the products, any desorption included, in eV", "methods_and_checks": [{"for": ["0, (*Ge)(*Si)(*SiCl)GeCl, bond to *Ge (a back bond)"], "about": "Plane-wave PAW DFT on slabs in the DFT code, with no zero-point terms. A learned potential proposed the structures, r²SCAN+rVV10 converged them, and any other method is a single point on those. For five abstractions of H from silanes and germane by H or Br atoms in the gas, whose measured activation energies are 0.03 to 0.22 eV, r²SCAN+rVV10 and HSE06-D3(BJ) gave no barrier, and CCSD(T) on r²SCAN+rVV10's paths was 67% too low, so all missed our mark. The highest step of one atom's removal didn't predict the measured activation energies of eight whole etches of Si and SiO₂, and missed our mark. Three of those, all by halogens or their atoms, had a stage for which no path to a stable product was found, and the other five were off by 0.8 eV on average (about 80%). RPBE has no dispersion term, so can put a state that dispersion binds, as it does a large adsorbed molecule, far too high. The methods' agreement is therefore also counted without it."}, {"for": ["0, (*Ge)(*Si)(*SiCl)GeCl, bond to *Si (a back bond)", "1, (*Ge)(*Si)GeCl₂, bond to *Ge (a back bond)", "1, (*Ge)(*Si)GeCl₂, bond to *Si (a back bond)", "2, (*Si)GeCl₃, bond to *Si (a back bond)"], "about": "Plane-wave PAW DFT on slabs in the DFT code, with no zero-point terms. A learned potential proposed the structures, r²SCAN+rVV10 converged them, and any other method is a single point on those. For five abstractions of H from silanes and germane by H or Br atoms in the gas, whose measured activation energies are 0.03 to 0.22 eV, r²SCAN+rVV10 and HSE06-D3(BJ) gave no barrier, and CCSD(T) on r²SCAN+rVV10's paths was 67% too low, so all missed our mark. The highest step of one atom's removal didn't predict the measured activation energies of eight whole etches of Si and SiO₂, and missed our mark. Three of those, all by halogens or their atoms, had a stage for which no path to a stable product was found, and the other five were off by 0.8 eV on average (about 80%). RPBE has no dispersion term, so can put a state that dispersion binds, as it does a large adsorbed molecule, far too high. The methods' agreement is therefore also counted without it. A value “on a cluster” is a hybrid's on the slab, corrected to the named method on a cluster that is cut from it, and so isn't independent of that hybrid's."}], "members": [{"member": "0, (*Ge)(*Si)(*SiCl)GeCl, bond to *Ge (a back bond)", "note": "The etchant first binds elsewhere (Ge41–Cl81), so the path includes its moves there and back. One of its states has partly filled levels, and so no true spin state."}, {"member": "0, (*Ge)(*Si)(*SiCl)GeCl, bond to *Si (a back bond)", "note": "Other bonds changed too, so its value isn't this step's."}, {"member": "1, (*Ge)(*Si)GeCl₂, bond to *Ge (a back bond)", "note": "Its own record lists a doubt. Its saddle is very loose, or another motion's. Its layer is crowded, and the value includes that strain or its relief.", "r²SCAN+rVV10": 0.11, "CCSD(T) on a cluster": 0.06, "HSE06-D3(BJ)": 0.17, "rev-vdW-DF2": 0.07, "RPBE": 0.32, "ωB97M-V on a cluster": 0.1}, {"member": "1, (*Ge)(*Si)GeCl₂, bond to *Si (a back bond)", "note": "Its own record lists a doubt. Its saddle is very loose, or another motion's. Its layer is crowded, and the value includes that strain or its relief. Its path was found by leading the etchant in along one line, and a free one may react elsewhere first.", "r²SCAN+rVV10": 0.31, "CCSD(T) on a cluster": 0.12, "HSE06-D3(BJ)": 0.32, "rev-vdW-DF2": 0.35, "RPBE": 0.58, "ωB97M-V on a cluster": 0.23}, {"member": "2, (*Si)GeCl₃, bond to *Si (a back bond)", "note": "Its own record lists a doubt. Earlier steps left its group in a pit, and the value includes the relief of any strain there. Its layer is crowded, and the value includes that strain or its relief.", "r²SCAN+rVV10": 0.48, "HSE06-D3(BJ)": 0.6, "rev-vdW-DF2": 0.35, "RPBE": 0.5, "ωB97M-V on a cluster": 0.57}], "agreement": {"margin": 0.03, "all methods but CCSD(T) on a cluster and RPBE and ωB97M-V on a cluster": {"on_each_member's_sign": {"agree": 3, "disagree": 0}, "on_each_pair's_order": {"agree": 2, "disagree": 0, "too_close_to_tell": 1}}, "all methods": {"on_each_member's_sign": {"agree": 3, "disagree": 0}, "on_each_pair's_order": {"agree": 2, "disagree": 1}}, "HSE06-D3(BJ) against r²SCAN+rVV10": {"on_each_member's_sign": {"agree": 3, "disagree": 0}, "on_each_pair's_order": {"agree": 3, "disagree": 0}, "mean_difference": 0.0633, "mean_absolute_difference_as_percent_of_the_mean_size": 21.1, "mean_absolute_difference_in_changes_between_members_as_percent_of_their_mean_size": 29.7}, "rev-vdW-DF2 against r²SCAN+rVV10": {"on_each_member's_sign": {"agree": 3, "disagree": 0}, "on_each_pair's_order": {"agree": 2, "disagree": 0, "too_close_to_tell": 1}, "mean_difference": -0.0433, "mean_absolute_difference_as_percent_of_the_mean_size": 23.3, "mean_absolute_difference_in_changes_between_members_as_percent_of_their_mean_size": 45.9}, "RPBE against r²SCAN+rVV10": {"on_each_member's_sign": {"agree": 3, "disagree": 0}, "on_each_pair's_order": {"agree": 2, "disagree": 1}, "mean_difference": 0.167, "mean_absolute_difference_as_percent_of_the_mean_size": 55.6, "mean_absolute_difference_in_changes_between_members_as_percent_of_their_mean_size": 67.6}, "ωB97M-V on a cluster against r²SCAN+rVV10": {"on_each_member's_sign": {"agree": 3, "disagree": 0}, "on_each_pair's_order": {"agree": 3, "disagree": 0}, "mean_difference": 0.0, "mean_absolute_difference_as_percent_of_the_mean_size": 20.0, "mean_absolute_difference_in_changes_between_members_as_percent_of_their_mean_size": 45.9}, "CCSD(T) on a cluster against r²SCAN+rVV10": {"on_each_member's_sign": {"agree": 2, "disagree": 0}, "on_each_pair's_order": {"agree": 1, "disagree": 0}, "mean_difference": -0.12, "mean_absolute_difference_as_percent_of_the_mean_size": 57.1, "mean_absolute_difference_in_changes_between_members_as_percent_of_their_mean_size": 70.0}}}, {"quantity": "the saddle's energy from the gas, in eV", "methods_and_checks": [{"for": ["0, (*Ge)(*Si)(*SiCl)GeCl, bond to *Ge (a back bond)"], "about": "Plane-wave PAW DFT on slabs in the DFT code, with no zero-point terms. A learned potential proposed the structures, r²SCAN+rVV10 converged them, and any other method is a single point on those. For five abstractions of H from silanes and germane by H or Br atoms in the gas, whose measured activation energies are 0.03 to 0.22 eV, r²SCAN+rVV10 and HSE06-D3(BJ) gave no barrier, and CCSD(T) on r²SCAN+rVV10's paths was 67% too low, so all missed our mark. The highest step of one atom's removal didn't predict the measured activation energies of eight whole etches of Si and SiO₂, and missed our mark. Three of those, all by halogens or their atoms, had a stage for which no path to a stable product was found, and the other five were off by 0.8 eV on average (about 80%). RPBE has no dispersion term, so can put a state that dispersion binds, as it does a large adsorbed molecule, far too high. The methods' agreement is therefore also counted without it."}, {"for": ["0, (*Ge)(*Si)(*SiCl)GeCl, bond to *Si (a back bond)", "1, (*Ge)(*Si)GeCl₂, bond to *Ge (a back bond)", "1, (*Ge)(*Si)GeCl₂, bond to *Si (a back bond)", "2, (*Si)GeCl₃, bond to *Si (a back bond)"], "about": "Plane-wave PAW DFT on slabs in the DFT code, with no zero-point terms. A learned potential proposed the structures, r²SCAN+rVV10 converged them, and any other method is a single point on those. For five abstractions of H from silanes and germane by H or Br atoms in the gas, whose measured activation energies are 0.03 to 0.22 eV, r²SCAN+rVV10 and HSE06-D3(BJ) gave no barrier, and CCSD(T) on r²SCAN+rVV10's paths was 67% too low, so all missed our mark. The highest step of one atom's removal didn't predict the measured activation energies of eight whole etches of Si and SiO₂, and missed our mark. Three of those, all by halogens or their atoms, had a stage for which no path to a stable product was found, and the other five were off by 0.8 eV on average (about 80%). RPBE has no dispersion term, so can put a state that dispersion binds, as it does a large adsorbed molecule, far too high. The methods' agreement is therefore also counted without it. A value “on a cluster” is a hybrid's on the slab, corrected to the named method on a cluster that is cut from it, and so isn't independent of that hybrid's."}], "members": [{"member": "0, (*Ge)(*Si)(*SiCl)GeCl, bond to *Ge (a back bond)", "note": "The etchant first binds elsewhere (Ge41–Cl81), so the path includes its moves there and back. One of its states has partly filled levels, and so no true spin state."}, {"member": "0, (*Ge)(*Si)(*SiCl)GeCl, bond to *Si (a back bond)", "note": "Its own record lists a doubt. Its saddle is very loose, or another motion's.", "r²SCAN+rVV10": -0.21, "HSE06-D3(BJ)": -0.12, "rev-vdW-DF2": -0.3, "RPBE": 0.19, "ωB97M-V on a cluster": -0.06}, {"member": "1, (*Ge)(*Si)GeCl₂, bond to *Ge (a back bond)", "note": "Its own record lists a doubt. Its saddle is very loose, or another motion's. Its layer is crowded, and the value includes that strain or its relief.", "r²SCAN+rVV10": -0.31, "CCSD(T) on a cluster": -0.07, "HSE06-D3(BJ)": -0.16, "rev-vdW-DF2": -0.46, "RPBE": 0.12, "ωB97M-V on a cluster": -0.12}, {"member": "1, (*Ge)(*Si)GeCl₂, bond to *Si (a back bond)", "note": "Its own record lists a doubt. Its saddle is very loose, or another motion's. Its layer is crowded, and the value includes that strain or its relief. Its path was found by leading the etchant in along one line, and a free one may react elsewhere first.", "r²SCAN+rVV10": -0.12, "CCSD(T) on a cluster": -0.01, "HSE06-D3(BJ)": -0.01, "rev-vdW-DF2": -0.19, "RPBE": 0.39, "ωB97M-V on a cluster": 0.01}, {"member": "2, (*Si)GeCl₃, bond to *Si (a back bond)", "note": "Its own record lists a doubt. Earlier steps left its group in a pit, and the value includes the relief of any strain there. Its layer is crowded, and the value includes that strain or its relief.", "r²SCAN+rVV10": 0.07, "HSE06-D3(BJ)": 0.28, "rev-vdW-DF2": -0.16, "RPBE": 0.33, "ωB97M-V on a cluster": 0.36}], "agreement": {"margin": 0.03, "all methods but RPBE and ωB97M-V on a cluster and CCSD(T) on a cluster": {"on_each_member's_sign": {"agree": 2, "disagree": 1, "too_close_to_tell": 1}, "on_each_pair's_order": {"agree": 5, "disagree": 0, "too_close_to_tell": 1}}, "all methods": {"on_each_member's_sign": {"agree": 0, "disagree": 4}, "on_each_pair's_order": {"agree": 5, "disagree": 1}}, "HSE06-D3(BJ) against r²SCAN+rVV10": {"on_each_member's_sign": {"agree": 3, "disagree": 0, "too_close_to_tell": 1}, "on_each_pair's_order": {"agree": 6, "disagree": 0}, "mean_difference": 0.14, "mean_absolute_difference_as_percent_of_the_mean_size": 78.9, "mean_absolute_difference_in_changes_between_members_as_percent_of_their_mean_size": 32.5}, "rev-vdW-DF2 against r²SCAN+rVV10": {"on_each_member's_sign": {"agree": 3, "disagree": 1}, "on_each_pair's_order": {"agree": 5, "disagree": 0, "too_close_to_tell": 1}, "mean_difference": -0.135, "mean_absolute_difference_as_percent_of_the_mean_size": 76.1, "mean_absolute_difference_in_changes_between_members_as_percent_of_their_mean_size": 43.9}, "RPBE against r²SCAN+rVV10": {"on_each_member's_sign": {"agree": 1, "disagree": 3}, "on_each_pair's_order": {"agree": 5, "disagree": 1}, "mean_difference": 0.4, "mean_absolute_difference_as_percent_of_the_mean_size": 225.4, "mean_absolute_difference_in_changes_between_members_as_percent_of_their_mean_size": 63.4}, "ωB97M-V on a cluster against r²SCAN+rVV10": {"on_each_member's_sign": {"agree": 3, "disagree": 0, "too_close_to_tell": 1}, "on_each_pair's_order": {"agree": 6, "disagree": 0}, "mean_difference": 0.19, "mean_absolute_difference_as_percent_of_the_mean_size": 107.0, "mean_absolute_difference_in_changes_between_members_as_percent_of_their_mean_size": 42.3}, "CCSD(T) on a cluster against r²SCAN+rVV10": {"on_each_member's_sign": {"agree": 1, "disagree": 0, "too_close_to_tell": 1}, "on_each_pair's_order": {"agree": 1, "disagree": 0}, "mean_difference": 0.175, "mean_absolute_difference_as_percent_of_the_mean_size": 81.4, "mean_absolute_difference_in_changes_between_members_as_percent_of_their_mean_size": 68.4}}}, {"quantity": "the adsorption energy, in eV", "methods_and_checks": [{"for": ["0, (*Ge)(*Si)(*SiCl)GeCl, bond to *Ge (a back bond)"], "about": "Plane-wave PAW DFT on slabs in the DFT code, with no zero-point terms. A learned potential proposed the structures, r²SCAN+rVV10 converged them, and any other method is a single point on those. For five abstractions of H from silanes and germane by H or Br atoms in the gas, whose measured activation energies are 0.03 to 0.22 eV, r²SCAN+rVV10 and HSE06-D3(BJ) gave no barrier, and CCSD(T) on r²SCAN+rVV10's paths was 67% too low, so all missed our mark. The highest step of one atom's removal didn't predict the measured activation energies of eight whole etches of Si and SiO₂, and missed our mark. Three of those, all by halogens or their atoms, had a stage for which no path to a stable product was found, and the other five were off by 0.8 eV on average (about 80%). RPBE has no dispersion term, so can put a state that dispersion binds, as it does a large adsorbed molecule, far too high. The methods' agreement is therefore also counted without it."}, {"for": ["0, (*Ge)(*Si)(*SiCl)GeCl, bond to *Si (a back bond)", "1, (*Ge)(*Si)GeCl₂, bond to *Ge (a back bond)", "1, (*Ge)(*Si)GeCl₂, bond to *Si (a back bond)", "2, (*Si)GeCl₃, bond to *Si (a back bond)"], "about": "Plane-wave PAW DFT on slabs in the DFT code, with no zero-point terms. A learned potential proposed the structures, r²SCAN+rVV10 converged them, and any other method is a single point on those. For five abstractions of H from silanes and germane by H or Br atoms in the gas, whose measured activation energies are 0.03 to 0.22 eV, r²SCAN+rVV10 and HSE06-D3(BJ) gave no barrier, and CCSD(T) on r²SCAN+rVV10's paths was 67% too low, so all missed our mark. The highest step of one atom's removal didn't predict the measured activation energies of eight whole etches of Si and SiO₂, and missed our mark. Three of those, all by halogens or their atoms, had a stage for which no path to a stable product was found, and the other five were off by 0.8 eV on average (about 80%). RPBE has no dispersion term, so can put a state that dispersion binds, as it does a large adsorbed molecule, far too high. The methods' agreement is therefore also counted without it. A value “on a cluster” is a hybrid's on the slab, corrected to the named method on a cluster that is cut from it, and so isn't independent of that hybrid's."}], "members": [{"member": "0, (*Ge)(*Si)(*SiCl)GeCl, bond to *Ge (a back bond)", "note": "Its own record lists a doubt. One of its states has partly filled levels, and so no true spin state.", "r²SCAN+rVV10": -0.32, "HSE06-D3(BJ)": -0.24, "rev-vdW-DF2": -0.44, "RPBE": -0.12}, {"member": "0, (*Ge)(*Si)(*SiCl)GeCl, bond to *Si (a back bond)", "note": "Its own record lists a doubt.", "r²SCAN+rVV10": -0.3, "HSE06-D3(BJ)": -0.22, "rev-vdW-DF2": -0.42, "RPBE": -0.12, "ωB97M-V on a cluster": -0.2}, {"member": "1, (*Ge)(*Si)GeCl₂, bond to *Ge (a back bond)", "note": "Its own record lists a doubt. Its layer is crowded, and the value includes that strain or its relief.", "r²SCAN+rVV10": -0.43, "CCSD(T) on a cluster": -0.13, "HSE06-D3(BJ)": -0.33, "rev-vdW-DF2": -0.54, "RPBE": -0.2, "ωB97M-V on a cluster": -0.22}, {"member": "1, (*Ge)(*Si)GeCl₂, bond to *Si (a back bond)", "note": "Its own record lists a doubt. Its layer is crowded, and the value includes that strain or its relief.", "r²SCAN+rVV10": -0.43, "CCSD(T) on a cluster": -0.12, "HSE06-D3(BJ)": -0.33, "rev-vdW-DF2": -0.54, "RPBE": -0.2, "ωB97M-V on a cluster": -0.22}, {"member": "2, (*Si)GeCl₃, bond to *Si (a back bond)", "note": "Its own record lists a doubt. Earlier steps left its group in a pit, and the value includes the relief of any strain there. Its layer is crowded, and the value includes that strain or its relief.", "r²SCAN+rVV10": -0.41, "HSE06-D3(BJ)": -0.32, "rev-vdW-DF2": -0.51, "RPBE": -0.18, "ωB97M-V on a cluster": -0.22}], "agreement": {"margin": 0.03, "all methods but RPBE and ωB97M-V on a cluster and CCSD(T) on a cluster": {"on_each_member's_sign": {"agree": 5, "disagree": 0}, "on_each_pair's_order": {"agree": 6, "disagree": 0, "too_close_to_tell": 4}}, "all methods": {"on_each_member's_sign": {"agree": 5, "disagree": 0}, "on_each_pair's_order": {"agree": 3, "disagree": 0, "too_close_to_tell": 7}}, "HSE06-D3(BJ) against r²SCAN+rVV10": {"on_each_member's_sign": {"agree": 5, "disagree": 0}, "on_each_pair's_order": {"agree": 6, "disagree": 0, "too_close_to_tell": 4}, "mean_difference": 0.09, "mean_absolute_difference_as_percent_of_the_mean_size": 23.8, "mean_absolute_difference_in_changes_between_members_as_percent_of_their_mean_size": 16.2}, "rev-vdW-DF2 against r²SCAN+rVV10": {"on_each_member's_sign": {"agree": 5, "disagree": 0}, "on_each_pair's_order": {"agree": 6, "disagree": 0, "too_close_to_tell": 4}, "mean_difference": -0.112, "mean_absolute_difference_as_percent_of_the_mean_size": 29.6, "mean_absolute_difference_in_changes_between_members_as_percent_of_their_mean_size": 13.5}, "RPBE against r²SCAN+rVV10": {"on_each_member's_sign": {"agree": 5, "disagree": 0}, "on_each_pair's_order": {"agree": 6, "disagree": 0, "too_close_to_tell": 4}, "mean_difference": 0.214, "mean_absolute_difference_as_percent_of_the_mean_size": 56.6, "mean_absolute_difference_in_changes_between_members_as_percent_of_their_mean_size": 35.1}, "ωB97M-V on a cluster against r²SCAN+rVV10": {"on_each_member's_sign": {"agree": 4, "disagree": 0}, "on_each_pair's_order": {"agree": 0, "disagree": 0, "too_close_to_tell": 6}, "mean_difference": 0.177, "mean_absolute_difference_as_percent_of_the_mean_size": 45.2, "mean_absolute_difference_in_changes_between_members_as_percent_of_their_mean_size": 85.4}, "CCSD(T) on a cluster against r²SCAN+rVV10": {"on_each_member's_sign": {"agree": 2, "disagree": 0}, "on_each_pair's_order": {"agree": 0, "disagree": 0, "too_close_to_tell": 1}, "mean_difference": 0.305, "mean_absolute_difference_as_percent_of_the_mean_size": 70.9, "mean_absolute_difference_in_changes_between_members_as_percent_of_their_mean_size": null}}}, {"quantity": "the reaction energy, in eV", "methods_and_checks": [{"for": ["0, (*Ge)(*Si)(*SiCl)GeCl, bond to *Ge (a back bond)"], "about": "Plane-wave PAW DFT on slabs in the DFT code, with no zero-point terms. A learned potential proposed the structures, r²SCAN+rVV10 converged them, and any other method is a single point on those. For five abstractions of H from silanes and germane by H or Br atoms in the gas, whose measured activation energies are 0.03 to 0.22 eV, r²SCAN+rVV10 and HSE06-D3(BJ) gave no barrier, and CCSD(T) on r²SCAN+rVV10's paths was 67% too low, so all missed our mark. The highest step of one atom's removal didn't predict the measured activation energies of eight whole etches of Si and SiO₂, and missed our mark. Three of those, all by halogens or their atoms, had a stage for which no path to a stable product was found, and the other five were off by 0.8 eV on average (about 80%). RPBE has no dispersion term, so can put a state that dispersion binds, as it does a large adsorbed molecule, far too high. The methods' agreement is therefore also counted without it."}, {"for": ["0, (*Ge)(*Si)(*SiCl)GeCl, bond to *Si (a back bond)", "1, (*Ge)(*Si)GeCl₂, bond to *Ge (a back bond)", "1, (*Ge)(*Si)GeCl₂, bond to *Si (a back bond)", "2, (*Si)GeCl₃, bond to *Si (a back bond)"], "about": "Plane-wave PAW DFT on slabs in the DFT code, with no zero-point terms. A learned potential proposed the structures, r²SCAN+rVV10 converged them, and any other method is a single point on those. For five abstractions of H from silanes and germane by H or Br atoms in the gas, whose measured activation energies are 0.03 to 0.22 eV, r²SCAN+rVV10 and HSE06-D3(BJ) gave no barrier, and CCSD(T) on r²SCAN+rVV10's paths was 67% too low, so all missed our mark. The highest step of one atom's removal didn't predict the measured activation energies of eight whole etches of Si and SiO₂, and missed our mark. Three of those, all by halogens or their atoms, had a stage for which no path to a stable product was found, and the other five were off by 0.8 eV on average (about 80%). RPBE has no dispersion term, so can put a state that dispersion binds, as it does a large adsorbed molecule, far too high. The methods' agreement is therefore also counted without it. A value “on a cluster” is a hybrid's on the slab, corrected to the named method on a cluster that is cut from it, and so isn't independent of that hybrid's."}], "members": [{"member": "0, (*Ge)(*Si)(*SiCl)GeCl, bond to *Ge (a back bond)", "note": "Its own record lists a doubt. One of its states has partly filled levels, and so no true spin state.", "r²SCAN+rVV10": -1.31, "HSE06-D3(BJ)": -1.18, "rev-vdW-DF2": -1.39, "RPBE": -0.64}, {"member": "0, (*Ge)(*Si)(*SiCl)GeCl, bond to *Si (a back bond)", "note": "Its own record lists a doubt.", "r²SCAN+rVV10": -1.29, "HSE06-D3(BJ)": -1.21, "rev-vdW-DF2": -1.33, "RPBE": -0.6, "ωB97M-V on a cluster": -1.11}, {"member": "1, (*Ge)(*Si)GeCl₂, bond to *Ge (a back bond)", "note": "Its own record lists a doubt. Its layer is crowded, and the value includes that strain or its relief.", "r²SCAN+rVV10": -2.09, "CCSD(T) on a cluster": -1.89, "HSE06-D3(BJ)": -1.99, "rev-vdW-DF2": -1.94, "RPBE": -1.33, "ωB97M-V on a cluster": -2.06}, {"member": "1, (*Ge)(*Si)GeCl₂, bond to *Si (a back bond)", "note": "Its own record lists a doubt. Its layer is crowded, and the value includes that strain or its relief.", "r²SCAN+rVV10": -2.24, "CCSD(T) on a cluster": -2.03, "HSE06-D3(BJ)": -2.17, "rev-vdW-DF2": -2.09, "RPBE": -1.52, "ωB97M-V on a cluster": -2.14}, {"member": "2, (*Si)GeCl₃, bond to *Si (a back bond)", "note": "Its own record lists a doubt. Earlier steps left its group in a pit, and the value includes the relief of any strain there. Its layer is crowded, and the value includes that strain or its relief.", "r²SCAN+rVV10": -3.65, "HSE06-D3(BJ)": -3.49, "rev-vdW-DF2": -3.55, "RPBE": -5.28, "ωB97M-V on a cluster": -3.51}], "agreement": {"margin": 0.03, "all methods but RPBE and ωB97M-V on a cluster and CCSD(T) on a cluster": {"on_each_member's_sign": {"agree": 5, "disagree": 0}, "on_each_pair's_order": {"agree": 9, "disagree": 0, "too_close_to_tell": 1}}, "all methods": {"on_each_member's_sign": {"agree": 5, "disagree": 0}, "on_each_pair's_order": {"agree": 9, "disagree": 0, "too_close_to_tell": 1}}, "HSE06-D3(BJ) against r²SCAN+rVV10": {"on_each_member's_sign": {"agree": 5, "disagree": 0}, "on_each_pair's_order": {"agree": 9, "disagree": 0, "too_close_to_tell": 1}, "mean_difference": 0.108, "mean_absolute_difference_as_percent_of_the_mean_size": 5.1, "mean_absolute_difference_in_changes_between_members_as_percent_of_their_mean_size": 4.1}, "rev-vdW-DF2 against r²SCAN+rVV10": {"on_each_member's_sign": {"agree": 5, "disagree": 0}, "on_each_pair's_order": {"agree": 9, "disagree": 0, "too_close_to_tell": 1}, "mean_difference": 0.056, "mean_absolute_difference_as_percent_of_the_mean_size": 4.9, "mean_absolute_difference_in_changes_between_members_as_percent_of_their_mean_size": 11.5}, "RPBE against r²SCAN+rVV10": {"on_each_member's_sign": {"agree": 5, "disagree": 0}, "on_each_pair's_order": {"agree": 9, "disagree": 0, "too_close_to_tell": 1}, "mean_difference": 0.242, "mean_absolute_difference_as_percent_of_the_mean_size": 42.2, "mean_absolute_difference_in_changes_between_members_as_percent_of_their_mean_size": 85.5}, "ωB97M-V on a cluster against r²SCAN+rVV10": {"on_each_member's_sign": {"agree": 4, "disagree": 0}, "on_each_pair's_order": {"agree": 6, "disagree": 0}, "mean_difference": 0.112, "mean_absolute_difference_as_percent_of_the_mean_size": 4.9, "mean_absolute_difference_in_changes_between_members_as_percent_of_their_mean_size": 6.8}, "CCSD(T) on a cluster against r²SCAN+rVV10": {"on_each_member's_sign": {"agree": 2, "disagree": 0}, "on_each_pair's_order": {"agree": 1, "disagree": 0}, "mean_difference": 0.205, "mean_absolute_difference_as_percent_of_the_mean_size": 9.5, "mean_absolute_difference_in_changes_between_members_as_percent_of_their_mean_size": 6.7}}}]}